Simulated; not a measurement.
{"molecule": "CCl", "what": "The cross section and rate for the ionisation of chloromethylidyne radical by electrons, with its polarisability, in the gas", "formula": "CCl", "about": "Each species is calculated as one molecule in vacuum, in its lowest form found. Molecules are chosen to fill series, and some have never been made.", "series": ["The ions of MCl, in the gas", "The ions of CX, in the gas", "The ions of CHₙCl, in the gas", "The ions of CFₙCl, in the gas", "The ions of CClₙ, in the gas", "The ions of CClBrₙ, in the gas", "The ions of CClIₙ, in the gas"], "method": {"structure": "The lowest form found of the neutral, a doublet, from starts that the learned potential OrbMol-v2 proposed. It was relaxed in ωB97X-D3(BJ), in PySCF.", "cross_section": "The binary-encounter-Bethe (BEB) model of Kim and Rudd (Phys. Rev. A 50, 3954), a formula with no fitted constant, on the binding and kinetic energies of Hartree–Fock orbitals from PySCF 2.15.1. Those are in def2-TZVP. The level with the largest share (95%) of the orbital that ωB97X-D3(BJ)'s ion lacks is moved to ωB97M-V's vertical ionisation energy, as is any that lies above that, and the others keep Hartree–Fock's energies, which are often too deep. The rates depend strongly on those levels, so they're rougher than the peak. It's the total over all the ions that a collision gives, but leaves out excitation followed by autoionisation. Orbitals of like energies are listed together. Atoms beyond Ne have that basis uncontracted, and SBKJC core potentials, after Huo and Kim (Chem. Phys. Lett. 319, 576). Ionisation from those cores is left out.", "on_G₀W₀'s_levels": "The same sum, on ωB97X-D3(BJ)'s orbitals in that basis, with their binding energies from PySCF's G₀W₀ (density-fitted, by analytic continuation), and with no level moved. Each estimates a band of the photoelectron spectrum, without spin–orbit coupling, though beyond about 20 eV a real band often breaks up into satellites. Levels that DFT puts deeper than 40 eV only keep DFT's energies, and are marked so. A level's make-up is Löwdin's, in the free atoms' orbitals. Each spin has levels of its own, which only roughly stand for the ion's multiplets.", "dipole_and_polarisability": "ωB97M-V without its VV10 term, in PySCF, with all electrons in x2c-TZVPPall and diffuse functions. The polarisability is the electronic part alone, from the dipole in small static fields."}, "checks_against_measurements": ["On 13 measured peak cross sections of main-group molecules (etchants, CO2 and halides of Si, Ga, Ge and Sn), BEB on Hartree–Fock's levels is off by a mean of 1.54 Å² (20.6%), and it misses the limits that were set beforehand (20% in values, 50% in their differences, and 85% of those with the right sign). Its mean signed error is -9.8%, and its largest is 3.71 Å². Its differences between related molecules are 38% off, and 10 of the 11 that are clearly not zero have the right sign. On those 13, BEB on G₀W₀'s levels is off by 22.7%, and misses the limits too. On 7 more (alcohols, oxides of nitrogen and C2H2), which are too few to judge, the two are off by 12.5% and 20.6%, or 16.1% and 19.5% with a rough value for SiMe4.", "The rates, and the cross sections away from the peak, aren't checked.", "On 240 measured photoelectron bands up to 20 eV, of 50 small closed-shell molecules with no metal (matched in order), G₀W₀ is off by a mean of 0.24 eV (1.6%) and at most 1.0 eV, which passes the limit of 3% that was set beforehand. On 58 measured first bands of closed shells, many with heavy atoms, G₀W₀ is off by a mean of 0.15 eV (1.3%) and at most 0.5 eV, which passes the limit of 3% that was set beforehand. Radicals' aren't checked.", "On 16 measured polarisabilities (of hydrides, halides, three metallocenes and OsO4), ωB97M-V is off by a mean of 0.31 Å³ (3.6%), which passes the limit of 6% that was set beforehand, as do its trends. It had no case like this one, so this counts as unchecked."], "vertical_ionisation_energy_eV": {"ωB97M-V": 9.02, "PBE0-D3(BJ)": 9.29, "r²SCAN-D4": 9.27, "B2GP-PLYP-D3(BJ)": 9.1, "CCSD(T)": 8.95}, "Hartree–Fock_orbitals_[binding_eV,kinetic_eV,electrons]": [[10.4, 35.4, 1, "moved to the ionisation energy"], [12.8, 34.3, 1], [13.9, 34.3, 1], [14.1, 23.0, 1], [14.5, 22.9, 2], [16.0, 25.5, 1], [20.3, 32.8, 1], [22.3, 35.3, 1], [32.7, 19.1, 2], [308.9, 436.6, 2]], "BEB_cross_section_Å²": {"10 eV": 0.0778, "12 eV": 0.24, "15 eV": 0.624, "20 eV": 1.74, "30 eV": 3.33, "50 eV": 4.62, "70 eV": 4.89, "100 eV": 4.73, "200 eV": 3.71, "500 eV": 2.15, "1000 eV": 1.3}, "its_peak": {"eV": 73, "Å²": 4.89}, "BEB_rate_coefficient_for_Maxwellian_electrons_m³_per_s": {"kT = 2 eV": {"value": 1.3e-16, "with_the_methods'_highest_and_lowest_ionisation_energies": [1.1e-16, 1.4e-16]}, "kT = 3 eV": {"value": 9.9e-16, "with_the_methods'_highest_and_lowest_ionisation_energies": [9.1e-16, 1e-15]}, "kT = 5 eV": {"value": 6.4e-15, "with_the_methods'_highest_and_lowest_ionisation_energies": [6.1e-15, 6.4e-15]}, "kT = 10 eV": {"value": 3.3e-14, "with_the_methods'_highest_and_lowest_ionisation_energies": [3.3e-14, 3.4e-14]}}, "on_G₀W₀'s_levels": {"G₀W₀_levels_[binding_eV,kinetic_eV,electrons,make-up]": [[9.2, 36.0, 1, "71% C 2p, 26% Cl 3p"], [12.3, 35.6, 1, "41% C 2s, 37% C 2p"], [13.2, 35.8, 1, "37% C 2p, 36% C 2s"], [13.9, 23.4, 1, "87% Cl 3p"], [14.4, 23.6, 2, "84% Cl 3p"], [14.8, 24.5, 1, "74% Cl 3p, 24% C 2p"], [19.3, 33.7, 1, "47% Cl 3p, 33% C 2s"], [20.1, 35.2, 1, "41% Cl 3p, 38% C 2s"], [28.3, 19.3, 2, "69% Cl 3s"], [282.7, 435.8, 2, "100% C 1s", "DFT's"]], "BEB_cross_section_Å²": {"10 eV": 0.0572, "12 eV": 0.211, "15 eV": 0.654, "20 eV": 1.84, "30 eV": 3.53, "50 eV": 4.91, "70 eV": 5.17, "100 eV": 5.0, "200 eV": 3.91, "500 eV": 2.26, "1000 eV": 1.36}, "its_peak": {"eV": 72, "Å²": 5.17}, "BEB_rate_coefficient_for_Maxwellian_electrons_m³_per_s": {"kT = 2 eV": 1.3e-16, "kT = 3 eV": 1e-15, "kT = 5 eV": 6.6e-15, "kT = 10 eV": 3.5e-14}, "agreement": "Its first level, at 9.23 eV, is 2% above ωB97M-V's vertical ionisation energy. Its peak is 6% above that on Hartree–Fock's levels, and its rate at kT = 3 eV is 1% above theirs."}, "in_ωB97M-V": {"dipole_moment_D": 1.52, "mean_polarisability_Å³": 3.99}, "atoms_in_ωB97X-D3(BJ)_Å": "C 0.000 0.000 0.000; Cl -1.535 -0.404 0.427", "run_times": ["ωB97X-D3(BJ) relaxations of a neutral species, with its vibrations, and its single points in four functionals and with spin–orbit coupling, and its ions at that structure, its Hartree–Fock orbitals and its dipole in small fields, in PySCF (2 atoms): 61 s on 4 vCPUs (AMD EPYC).", "ωB97X-D3(BJ) single points of a neutral and its cation, with the neutral's Hartree–Fock orbitals and G0W0 levels, in PySCF (2 atoms): 13 s on 4 vCPUs (AMD EPYC)."]}